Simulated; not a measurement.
{"formula": "Ta5Ni4P4", "space_group": "I4/m", "property": "a calculation that gave no result", "of": {"calculation": "a search for hops in a learned potential", "settings": {"ion": "Ta", "by": "vacancy"}}, "method": {"name": "a search for hops in a learned potential, for the crystal as relaxed in r²SCAN", "program": "UPET 0.3.1, and the DFT code"}, "structure": {"cell": {"a": 9.891, "c": 3.502}, "sites": [["Ta", "2a", 0, 0, 0], ["Ta", "8h", 0.3052, 0.3685, 0], ["Ni", "8h", 0.1107, 0.5866, 0], ["P", "8h", 0.0549, 0.2596, 0]], "relaxed_in": "r²SCAN", "starting_structure": "a calculated one from the Materials Project"}, "ground_state": {"method": "r²SCAN", "program": "dft", "energy_above_hull_meV_per_atom": 0, "magnetic_order": "none"}, "notes_on_the_results": {"notes": ["No barrier is given for Ta by vacancies, since the lowest path that was found between Ta's own sites needs a hop of 2.91 Å, while P's lie 2.57 Å from them, so that a cycle of jumps through those, which isn't tried, may be lower. So DFT had no sound path to calculate. The search ran in the learned potential PET-MAD, in a supercell of 65 atoms that repeats every 9.9 Å, with the crystal's lattice held. The vacancy and its saddles were then relaxed again in a cell of 325 atoms (17.5 Å), whose energies are given. The vacancy is lowest at Ta2. It is 0.47 eV higher at Ta1. Energies are counted from the vacancy's lowest form. The vacancy's lowest hops are one from Ta2 to Ta1, of 2.91 Å, with its saddle at 3.22 eV; one from Ta2 to Ta2, of 3.12 Å, at 3.79 eV in the smaller cell. A saddle that is given only for the smaller cell couldn't be followed into the larger. Of 5 candidate hops, 2 were followed to a saddle. The search dropped 3 of the 5 beforehand, for lying over about 5 eV halfway or for sliding to another resting place. As the potential relaxes them, without DFT, the hops that it followed to a saddle cross the crystal along c at 3.22 eV, which fails a check and may be far off. That figure doesn't count as a value. Every barrier, place, length and energy here, but the perfect crystal's, comes from structures that the learned potential relaxed and DFT didn't. Within one search, any second potential only recalculates the energies, with no atom moved, and its figures aren't given here."]}, "run_times": {"this_calculation": ["The learned potential PET-MAD, relaxations and nudged elastic bands for a vacancy's hops, then single points of the smaller cell in PET-OMat (64 atoms, at least 2 paths, minima and saddles relaxed again with 324 atoms): 6.2 min on 16 vCPUs (AMD EPYC)."]}}